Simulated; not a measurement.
{"formula": "K4Np3MoO12", "space_group": "Im-3m", "property": "magnetic ground state among collinear orders", "method": {"name": "r²SCAN", "program": "dft", "known_error": "On compounds of Ce, Yb and the actinides in our tests, it told rightly whether a magnet has a net moment or is an antiferromagnet in 29 of 41, and gave moments to 30 of 43 that have no magnetic order."}, "notes": ["The moments are spins alone, and a site's is that within a sphere whose radius is about 0.4 of its atom's shortest bond.", "A label such as O1 counts that element's sites, in the structure's order.", "The values with spin–orbit coupling rest on a further run, with no atom moved and the spins started along c. All the others leave it out. A small change in an actinide's spin doesn't show that the coupling matters little.", "A partly filled 5f shell has several states in r²SCAN, and a calculation can end in one that is up to 0.1 eV per atom above the lowest, with another gap and another ranking of the magnetic orders.", "The moments on neptunium are the spins alone, without the orbital moment, which opposes the spin and is usually as large or larger. The real moments on neptunium, and their order, may be quite different, or they may vanish.", "r²SCAN puts the filled 5f levels of neptunium too high and the empty ones too low, so the real gap may be much wider than r²SCAN's, as it was by 1.5 to 2 eV in our tests of three dioxides.", "With spin–orbit coupling a gap in r²SCAN is usually too narrow, so it needn't be nearer the real one than the gap without."], "caution": "Some of these results are doubtful; see the notes after them.", "values": {"magnetic_order": "ferrimagnetic", "kind_of_order_is_decided_in_this_method": false, "net_moment_μB_per_formula_unit": 3.0, "magnetisation_T": 0.12, "site_moments_μB": {"Np": [2.48, 1.76, -1.71], "Mo": 0.03, "O1": [0.04, 0.0, -0.07]}, "with_spin_orbit": {"sizes_of_spin_moments_μB": {"Np": {"from": 1.58, "to": 2.32}}, "net_spin_moment_μB_per_formula_unit": 2.8}, "without_it_on_the_same_k_points": {"sizes_of_spin_moments_μB": {"Np": {"from": 1.71, "to": 2.48}}, "net_spin_moment_μB_per_formula_unit": 3.0}, "list_of_orders": [{"order": "parallel spins", "energy_meV_per_magnetic_atom": 0}, {"order": "the ground state's order (spins opposed in 2/3 of the Np–Np pairs at 4.22 Å, 2/3 at 5.96 Å and none at 7.29 Å)", "energy_meV_per_magnetic_atom": 12.3}, {"order": "spins opposed in 1/3 of the Np–Np pairs at 4.22 Å, half at 5.96 Å and all at 7.29 Å", "energy_meV_per_magnetic_atom": 16.0}, {"order": "spins opposed in 1/3 of the Np–Np pairs at 4.22 Å, half at 5.96 Å and none at 7.29 Å", "energy_meV_per_magnetic_atom": 17.7}, {"order": "spins opposed in all of the Np–Np pairs at 4.22 Å, none at 5.96 Å and all at 7.29 Å", "energy_meV_per_magnetic_atom": 53}]}, "structure": {"cell": {"a": 8.436}, "sites": [["K", "8c", 0.25, 0.25, 0.25], ["Np", "6b", 0, 0.5, 0.5], ["Mo", "2a", 0, 0, 0], ["O", "12d", 0.25, 0, 0.5], ["O", "12e", 0.2305, 0, 0]], "relaxed_in": "r²SCAN", "starting_structure": "a calculated one from the Alexandria database"}, "ground_state": {"method": "r²SCAN", "program": "dft", "energy_above_hull_meV_per_atom": 80}, "notes_on_the_results": {"notes": ["By their coarse meshes of k-points, the list's energies can be several meV off.", "The magnetic order is undecided, since most of the net moment is that of Np spins, alone or in chains or layers, on which the other spins' couplings largely cancel, and no order was obtained that differs only in that these alternate. The values are for the one that ends lowest. Spins are opposed in 2/3 of the Np–Np pairs at 4.22 Å and in 2/3 at 5.97 Å. The pairs that O bridges at over 140° are Np–O–Np at 4.22 Å (180°), 2/3 opposed.", "This is the lowest state found from 21 collinear starts. The list's distances and energies, per Np, are from rougher runs with fewer k-points, on one structure close to the final one. With the two compared states relaxed and with the full k-points, this state lies 49 meV per Np below parallel spins. The list leaves out further states, from +21 up. In the list, the states at 0, +16.0, +17.7 and +53 are metals.", "Parallel spins weren't found with it split alike, so the difference between the two isn't a coupling of spins alone.", "A distortion to a lower symmetry strains the crystal by up to 0.3% and shifts atoms by up to 0.08 Å, which is averaged out in the structure that is given. Before that averaging, 1/3 of Np has 6 O (4 at 2.19 and 2 at 2.25 Å), 1/3 has 6 O (2 at 2.04, 2 at 2.10 and 2 at 2.29 Å) and 1/3 has 6 O (2 at 2.03, 2 at 2.11 and 2 at 2.29 Å)."]}}